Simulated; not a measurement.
{"material": "Hf0.5Zr0.5O2 with Ga on 18.8% of the cation sites and compensating vacancies on 4.69% of the O sites, stress-free", "wanted": "its permittivity, stiffness and piezoelectric constants", "series": ["Hf0.5Zr0.5O2 with 6 X on cation sites and 3 anion vacancies, in a cell of 32 formula units, stress-free: the element X changes", "Hf0.5Zr0.5O2 with 2n Ga on cation sites and n anion vacancies, in a cell of 32 formula units, stress-free: the number n changes", "Fluorite oxides with 6 Ga on cation sites and 3 anion vacancies, in a cell of 32 formula units, stress-free: the host changes"], "method": "Plane-wave PAW DFT in our DFT code, at 0 K, in a neutral periodic cell of 32 formula units, Hf13Zr13Ga6O61, with a smooth cutoff centred at 570 eV (510 in HSE06). Structures were searched with the learned potential PET-MAD, and relaxed on the forces of r²SCAN+rVV10. The cations are in one fixed quasi-random arrangement. Vacancies and guest anions are on the lowest sites that a search of each stress-free phase found. The search for the tetragonal phase leans against forms in which Hf and Zr lose their eighth bond, so such a form can lie lower. The cell's edges are relaxed and its angles held, but for the monoclinic one. Values in r²SCAN, PBEsol, LDA and HSE06 are each relaxed again in that functional, on its own lattice. Gaps are between the last filled and the first empty level on four k-points that include Γ, after a search for lower electronic states. Optical permittivities and Born charges are by perturbation theory, on k-points that our DFT code refines. The ions' harmonic response, the stiffness and the Berry phases are by finite differences on the k-point (¼, ¼, ¼), and in HSE06 on those four points.", "definitions": "Permittivities are relative and at fixed strain, stiffnesses are at fixed field, and piezoelectric constants are the proper ones. All are those of one domain, with no part from moving walls, hopping defects or a change of phase. Axes 1, 2 and 3 are x, y and z, which lie along or near each cell's a, b and c. In the polar phase a is the long axis, and c points along the polarisation as counted from the fluorite structure. The tetragonal phase has a cell like the fluorite's, and its fourfold axis is that of its largest shift, which is usually a. d33f is along c, with the plane across it clamped. A mean is a third of the trace. The effective polar frequency is that at which one vibration with all the Born charges' strength would give the ions' part of the permittivity. The shifts are means along axis 3, for a field or a strain along it, and linearity is tested only there. Coordinations are Hoppe's effective ones.", "known_errors": ["Mean errors of r²SCAN+rVV10 against measurements at room temperature, with marks that were set beforehand: monoclinic and polar fluorites' static permittivity, 17% on 4 values (mark 25%); bulk yttria-stabilised zirconia's static permittivity, 21% on 4 values (mark 20%) and 44% on 1 change with doping, which misses; doped tetragonal and cubic films' static permittivity, 41% on 6 values (mark 25%), which misses; yttria-stabilised zirconia's optical permittivity, 9% on 1 value (mark 10%).", "For HfO2 and its alloys alone, the sizes were off by these amounts: static permittivity −31 to +145% (8 values).", "For ZrO2 and its alloys alone, the sizes were off by these amounts: static permittivity −11 to +27% (6 values); optical permittivity +9% (1 value).", "Laboratories differ by up to about half on these permittivities. Stiffnesses, piezoelectric constants, strained films and uncompensated vacancies weren't checked against measurements.", "Against denser k-meshes, in one or two doped cells, the semilocal permittivities, stiffnesses and e33 moved by 0.2% at most, and the shears' e by under 2%, but the one k-point splits tetragonal HfO2's two equal principal values by up to 6%.", "In 16 polar cells VASP, along our DFT code's patterns of shifts, differed on average by 2.9% in the ions' part of ε33, 3.7% in e33 and 0.6% in C33.", "In 3 doped hafnias, the standard deviation between two or three quasi-random arrangements was 0 to 2% in the monoclinic phase's mean static permittivity, 1 to 5% in the polar one's, 18 to 39% in the tetragonal one's and 7 to 43% in e33.", "In 5 doped zirconias, the standard deviation between two or three quasi-random arrangements was 0 to 1% in the monoclinic phase's mean static permittivity, 1 to 10% in the polar one's, 2 to 7% in the tetragonal one's and 3 to 32% in e33."], "doubts": ["Some of these results are doubtful; see the notes after them."], "phases": {"polar orthorhombic (Pca2₁)": {"mean_static_permittivity": {"r²SCAN+rVV10": 22.6, "r²SCAN": 23.6, "PBEsol": 24.3, "LDA": 22.7, "HSE06": 23.3}, "static_permittivity_11_22_33": {"r²SCAN+rVV10": [20.5, 23.6, 23.6], "r²SCAN": [21.3, 24.6, 24.9], "PBEsol": [22.2, 25.5, 25.1], "LDA": [20.9, 23.9, 23.4], "HSE06": [20.9, 23.8, 25.1]}, "mean_optical_permittivity": {"r²SCAN+rVV10": 4.69, "r²SCAN": 4.66, "PBEsol": 5.11, "LDA": 5.11, "HSE06": 4.35}, "e33_C_per_m2": {"r²SCAN+rVV10": -1.43, "r²SCAN": -1.46, "PBEsol": -1.41, "LDA": -1.47, "HSE06": -1.6}, "e31_C_per_m2": {"r²SCAN+rVV10": -0.82, "r²SCAN": -1.18, "PBEsol": -0.75, "LDA": -0.46, "HSE06": -1.49}, "e32_C_per_m2": {"r²SCAN+rVV10": -0.96, "r²SCAN": -1.04, "PBEsol": -0.99, "LDA": -0.93, "HSE06": -1.12}, "e15_C_per_m2": {"r²SCAN+rVV10": 0.01, "r²SCAN": -0.08, "PBEsol": 0.02, "LDA": 0.09, "HSE06": -0.18}, "e24_C_per_m2": {"r²SCAN+rVV10": 0.52, "r²SCAN": 0.49, "PBEsol": 0.55, "LDA": 0.54, "HSE06": 0.34}, "d33_pm_per_V": {"r²SCAN+rVV10": -3.9, "r²SCAN": -3.8, "PBEsol": -4.2, "LDA": -4.5, "HSE06": -4.1}, "d31_pm_per_V": {"r²SCAN+rVV10": -1.0, "r²SCAN": -2.9, "PBEsol": -0.5, "LDA": 1.0, "HSE06": -4.6}, "d32_pm_per_V": {"r²SCAN+rVV10": -1.5, "r²SCAN": -1.3, "PBEsol": -1.9, "LDA": -1.9, "HSE06": -0.8}, "d15_pm_per_V": {"r²SCAN+rVV10": -0.2, "r²SCAN": -2.4, "PBEsol": 0.0, "LDA": 1.5, "HSE06": -5.5}, "d24_pm_per_V": {"r²SCAN+rVV10": 6.9, "r²SCAN": 6.5, "PBEsol": 7.8, "LDA": 7.1, "HSE06": 4.4}, "d33f_pm_per_V": {"r²SCAN+rVV10": -4.68, "r²SCAN": -4.87, "PBEsol": -4.95, "LDA": -4.86, "HSE06": -5.25}, "C11_C22_C33_GPa": {"r²SCAN+rVV10": [291, 341, 328], "r²SCAN": [270, 336, 322], "PBEsol": [276, 322, 313], "LDA": [306, 341, 331], "HSE06": [255, 342, 321]}, "C23_C13_C12_GPa": {"r²SCAN+rVV10": [115, 89, 123], "r²SCAN": [111, 78, 114], "PBEsol": [110, 88, 118], "LDA": [120, 103, 132], "HSE06": [110, 67, 109]}, "C44_C55_C66_GPa": {"r²SCAN+rVV10": [75, 54, 92], "r²SCAN": [73, 49, 87], "PBEsol": [69, 49, 84], "LDA": [74, 55, 91], "HSE06": [74, 45, 85]}, "Hill_bulk_and_shear_moduli_GPa": {"r²SCAN+rVV10": [178, 83], "r²SCAN": [168, 79], "PBEsol": [170, 76], "LDA": [186, 82], "HSE06": [162, 77]}, "gap_eV": {"r²SCAN+rVV10": 4.18, "r²SCAN": 4.23, "PBEsol": 3.65, "LDA": 3.67, "HSE06": 5.38}, "lattice_constants_A": {"r²SCAN+rVV10": [5.215, 5.009, 5.057], "r²SCAN": [5.237, 5.021, 5.074], "PBEsol": [5.211, 5.008, 5.054], "LDA": [5.158, 4.969, 5.01], "HSE06": [5.234, 5.016, 5.071]}, "what_explains_them_in_r²SCAN+rVV10": {"volume_per_cation_site_A3": 33.02, "density_g_per_cm3": 7.701, "by_element": {"Ga": {"coordination": 4.7, "bond_A": 1.937, "bader_charge_e": 1.99, "mean_born_charge_e": 3.39, "shift_against_O_pm_per_MV_per_cm": 0.64, "shift_against_O_pm_per_percent_of_strain": -1.49}, "Hf": {"coordination": 6.3, "bond_A": 2.11, "bader_charge_e": 2.71, "mean_born_charge_e": 5.11, "shift_against_O_pm_per_MV_per_cm": 0.77, "shift_against_O_pm_per_percent_of_strain": -0.71}, "Zr": {"coordination": 6.5, "bond_A": 2.136, "bader_charge_e": 2.69, "mean_born_charge_e": 5.24, "shift_against_O_pm_per_MV_per_cm": 0.93, "shift_against_O_pm_per_percent_of_strain": -1.16}, "O": {"coordination": 3.2, "bond_A": 2.087, "bader_charge_e": -1.35, "mean_born_charge_e": -2.54}}, "largest_shear_stress_that_the_held_shape_leaves_GPa": 2.0, "anions'_mean_polar_shift_A": 0.2, "vacancies'_and_guest_anions'_sites": [{"what": "anion vacancy", "bonded_sites": ["Ga", "Hf", "Zr", "Zr"], "nearest_dopant_A": 2.1, "nearest_vacancy_A": 6.2}, {"what": "anion vacancy", "bonded_sites": ["Ga", "Ga", "Hf"], "nearest_dopant_A": 2.0, "nearest_vacancy_A": 3.1}, {"what": "anion vacancy", "bonded_sites": ["Ga", "Ga", "Hf", "Zr"], "nearest_dopant_A": 2.1, "nearest_vacancy_A": 3.1}], "effective_polar_frequency_per_cm": 296, "ions'_part_of_the_permittivity_33": {"linear": 18.9, "between fields of ±1 MV/cm": 19.0}, "with_the_ions_clamped": {"e33_C_per_m2": 0.47, "C33_GPa": 414}, "ions'_part_of_e33_C_per_m2": {"linear": -1.89, "between strains of ±0.5%": -1.9}}, "second_code": {"method": "VASP 6.6.1, in r²SCAN+rVV10 at 600 eV on a shifted 2×2×2 k-mesh, from its own forces, stresses and Berry phases at our DFT code's structure, with the ions free only along our DFT code's patterns of shifts", "ions'_part_of_the_permittivity_33": {"our DFT code": 18.92, "VASP": 18.51}, "e33_C_per_m2": {"our DFT code": -1.43, "VASP": -1.37}, "C33_GPa": {"our DFT code": 328, "VASP": 333}}}, "tetragonal (P4₂/nmc)": {"mean_static_permittivity": {"r²SCAN+rVV10": 24.7, "r²SCAN": 25.3, "PBEsol": 26.5, "LDA": 24.9, "HSE06": 24.5}, "static_permittivity's_principal_values": {"r²SCAN+rVV10": [18.7, 26.2, 29.1], "r²SCAN": [19.0, 26.5, 30.6], "PBEsol": [19.9, 28.0, 31.6], "LDA": [19.4, 26.9, 28.6], "HSE06": [18.5, 25.4, 29.8]}, "mean_optical_permittivity": {"r²SCAN+rVV10": 4.65, "r²SCAN": 4.63, "PBEsol": 5.06, "LDA": 5.06, "HSE06": 4.33}, "Hill_bulk_and_shear_moduli_GPa": {"r²SCAN+rVV10": [184, 73]}, "gap_eV": {"r²SCAN+rVV10": 4.3, "r²SCAN": 4.31, "PBEsol": 3.82, "LDA": 3.81, "HSE06": 5.49}, "lattice_constants_A": {"r²SCAN+rVV10": [5.169, 5.029, 5.07], "r²SCAN": [5.191, 5.039, 5.084], "PBEsol": [5.163, 5.027, 5.071], "LDA": [5.107, 4.988, 5.026], "HSE06": [5.185, 5.034, 5.08]}, "share_of_Hf_and_Zr_with_eight_bonds_of_those_that_vacancies_allow": {"r²SCAN+rVV10": 0.62, "r²SCAN": 0.68, "PBEsol": 0.62, "LDA": 0.62, "HSE06": 0.62}, "what_explains_them_in_r²SCAN+rVV10": {"volume_per_cation_site_A3": 32.95, "density_g_per_cm3": 7.718, "by_element": {"Ga": {"coordination": 4.5, "bond_A": 1.912, "bader_charge_e": 2.0, "mean_born_charge_e": 3.34, "shift_against_O_pm_per_MV_per_cm": 0.75}, "Hf": {"coordination": 6.7, "bond_A": 2.132, "bader_charge_e": 2.73, "mean_born_charge_e": 5.13, "shift_against_O_pm_per_MV_per_cm": 1.0}, "Zr": {"coordination": 6.3, "bond_A": 2.132, "bader_charge_e": 2.68, "mean_born_charge_e": 5.2, "shift_against_O_pm_per_MV_per_cm": 1.13}, "O": {"coordination": 3.1, "bond_A": 2.086, "bader_charge_e": -1.35, "mean_born_charge_e": -2.53}}, "largest_shear_stress_that_the_held_shape_leaves_GPa": 1.1, "anions'_mean_tetragonal_shift_along_a_b_c_A": [0.31, 0.02, 0.04], "vacancies'_and_guest_anions'_sites": [{"what": "anion vacancy", "bonded_sites": ["Ga", "Ga", "Ga", "Hf"], "nearest_dopant_A": 2.1, "nearest_vacancy_A": 3.6}, {"what": "anion vacancy", "bonded_sites": ["Ga", "Hf", "Hf", "Zr"], "nearest_dopant_A": 2.4, "nearest_vacancy_A": 3.6}, {"what": "anion vacancy", "bonded_sites": ["Ga", "Hf", "Zr", "Zr"], "nearest_dopant_A": 2.4, "nearest_vacancy_A": 5.7}], "effective_polar_frequency_per_cm": 278, "ions'_part_of_the_permittivity_33": {"linear": 24.0, "between fields of ±1 MV/cm": 24.1}}}, "monoclinic (P2₁/c)": {"mean_static_permittivity": {"r²SCAN+rVV10": 20.4, "r²SCAN": 17.9, "PBEsol": 18.5, "LDA": 18.6, "HSE06": 17.2}, "static_permittivity's_principal_values": {"r²SCAN+rVV10": [17.7, 18.6, 24.9], "r²SCAN": [16.2, 18.3, 19.2], "PBEsol": [16.8, 18.9, 19.8], "LDA": [17.8, 18.5, 19.4], "HSE06": [15.7, 17.7, 18.3]}, "mean_optical_permittivity": {"r²SCAN+rVV10": 4.53, "r²SCAN": 4.49, "PBEsol": 4.9, "LDA": 4.92, "HSE06": 4.2}, "gap_eV": {"r²SCAN+rVV10": 4.21, "r²SCAN": 4.26, "PBEsol": 3.67, "LDA": 3.64, "HSE06": 5.45}, "lattice_constants_A": {"r²SCAN+rVV10": [5.275, 5.093, 5.123], "r²SCAN": [5.304, 5.12, 5.126], "PBEsol": [5.279, 5.102, 5.12], "LDA": [5.216, 5.041, 5.088], "HSE06": [5.303, 5.122, 5.118]}, "no_value": {"r²SCAN+rVV10": "It's unstable against some strain, so nothing that rests on its stiffness is given."}, "what_explains_them_in_r²SCAN+rVV10": {"angles_deg": [90.0, 90.0, 99.1], "volume_per_cation_site_A3": 33.97, "density_g_per_cm3": 7.485, "by_element": {"Ga": {"coordination": 4.7, "bond_A": 1.943, "bader_charge_e": 1.99, "mean_born_charge_e": 3.39, "shift_against_O_pm_per_MV_per_cm": 0.59}, "Hf": {"coordination": 6.3, "bond_A": 2.105, "bader_charge_e": 2.71, "mean_born_charge_e": 5.03, "shift_against_O_pm_per_MV_per_cm": 0.51}, "Zr": {"coordination": 6.5, "bond_A": 2.133, "bader_charge_e": 2.68, "mean_born_charge_e": 5.17, "shift_against_O_pm_per_MV_per_cm": 0.55}, "O": {"coordination": 3.2, "bond_A": 2.084, "bader_charge_e": -1.34, "mean_born_charge_e": -2.51}}, "largest_shear_stress_that_the_held_shape_leaves_GPa": 1.2, "vacancies'_and_guest_anions'_sites": [{"what": "anion vacancy", "bonded_sites": ["Ga", "Ga", "Hf"], "nearest_dopant_A": 2.0, "nearest_vacancy_A": 2.8}, {"what": "anion vacancy", "bonded_sites": ["Ga", "Ga", "Hf"], "nearest_dopant_A": 2.1, "nearest_vacancy_A": 2.8}, {"what": "anion vacancy", "bonded_sites": ["Ga", "Hf", "Hf"], "nearest_dopant_A": 2.1, "nearest_vacancy_A": 5.5}], "effective_polar_frequency_per_cm": 309, "ions'_part_of_the_permittivity_33": {"linear": 13.3, "between fields of ±1 MV/cm": 13.3}}}}, "changes": {"from": "Hf0.5Zr0.5O2, stress-free", "the polar phase's mean static permittivity": {"r²SCAN+rVV10": -0.3, "r²SCAN": 0.0, "PBEsol": 0.1, "LDA": 0.0, "HSE06": 0.6, "methods_agree_on_the_sign": "no"}, "the polar phase's e33, in C/m²": {"r²SCAN+rVV10": 0.09, "r²SCAN": -0.09, "PBEsol": 0.03, "LDA": 0.14, "HSE06": -0.25, "methods_agree_on_the_sign": "no"}, "the polar phase's d33 with its plane clamped, in pm/V": {"r²SCAN+rVV10": -0.8, "r²SCAN": -1.39, "PBEsol": -1.13, "LDA": -0.7, "HSE06": -1.93, "methods_agree_on_the_sign": "yes"}, "the tetragonal phase's mean static permittivity": {"r²SCAN+rVV10": -35.5, "r²SCAN": -52.0, "PBEsol": -36.9, "LDA": -21.3, "HSE06": -38.4, "methods_agree_on_the_sign": "yes"}, "the monoclinic phase's mean static permittivity": {"r²SCAN+rVV10": 1.9, "r²SCAN": -0.9, "PBEsol": -0.9, "LDA": 0.1, "HSE06": -0.9, "methods_agree_on_the_sign": "no"}}, "r²SCAN+rVV10_structure_of_the_polar_phase": {"cell_A": [[10.431, 0.0, 0.0], [0.0, 10.017, 0.0], [0.0, 0.0, 10.113]], "fractional_positions": {"Ga": "0.9872 0.0219 0.9713; 0.7669 0.5146 0.7203; 0.5387 0.7632 0.7049; 0.4843 0.5193 0.4773; 0.5221 0.2348 0.2437; 0.2428 0.4997 0.7510", "Hf": "0.9799 0.9988 0.4987; 0.0309 0.7509 0.2678; 0.9913 0.4909 0.5040; 0.0160 0.2659 0.7539; 0.7415 0.7619 0.4814; 0.7282 0.2728 0.5159; 0.5229 0.7565 0.2467; 0.4783 0.4729 0.0278; 0.5256 0.2617 0.7685; 0.2699 0.9867 0.2546; 0.2275 0.7548 0.0102; 0.2449 0.7553 0.5240; 0.2303 0.2529 0.0041", "Zr": "0.0116 0.7604 0.7603; 0.9756 0.4866 0.0037; 0.0109 0.2547 0.2532; 0.7640 0.9901 0.7499; 0.7489 0.0108 0.2412; 0.7198 0.7254 0.9669; 0.7606 0.4846 0.2670; 0.7384 0.2553 0.0095; 0.4893 0.9777 0.9966; 0.4883 0.0003 0.5032; 0.2653 0.9912 0.7670; 0.2643 0.4836 0.2629; 0.2340 0.2437 0.4927", "O": "0.8565 0.8536 0.8811; 0.8893 0.8548 0.6164; 0.8673 0.8539 0.3428; 0.9005 0.5956 0.8285; 0.8191 0.5970 0.5604; 0.9362 0.5853 0.3281; 0.8059 0.5849 0.0774; 0.8727 0.3372 0.8880; 0.8894 0.3698 0.6338; 0.8683 0.3499 0.3864; 0.8771 0.3532 0.1354; 0.9353 0.0871 0.8057; 0.8134 0.0959 0.5731; 0.9222 0.0904 0.3240; 0.8352 0.0706 0.0659; 0.6025 0.8805 0.8536; 0.6444 0.8967 0.6084; 0.6132 0.9045 0.3616; 0.6554 0.8682 0.1103; 0.6421 0.6362 0.7995; 0.5679 0.6721 0.5399; 0.6878 0.6643 0.3106; 0.5548 0.6479 0.0646; 0.6051 0.3737 0.9130; 0.6433 0.3923 0.6631; 0.6229 0.4169 0.4085; 0.6231 0.3781 0.1529; 0.6767 0.1482 0.8387; 0.5632 0.1693 0.5896; 0.6734 0.1700 0.3386; 0.5903 0.1230 0.1052; 0.3505 0.8582 0.8913; 0.3956 0.8602 0.6400; 0.3677 0.8573 0.3866; 0.3900 0.8540 0.1334; 0.3386 0.5894 0.6093; 0.4335 0.5897 0.3074; 0.3085 0.5803 0.0739; 0.3695 0.3955 0.8525; 0.3607 0.3829 0.4270; 0.3815 0.3366 0.1454; 0.4273 0.1048 0.8455; 0.3231 0.0978 0.5925; 0.4202 0.1124 0.3404; 0.3195 0.0869 0.0797; 0.1029 0.8967 0.8957; 0.1418 0.8883 0.6429; 0.1194 0.8900 0.3958; 0.1385 0.8803 0.1471; 0.1761 0.6555 0.8324; 0.0753 0.6524 0.5869; 0.1858 0.6508 0.3459; 0.0532 0.6608 0.0825; 0.1125 0.3988 0.8791; 0.1514 0.3873 0.6309; 0.1137 0.3866 0.3775; 0.1315 0.3894 0.1298; 0.1805 0.1626 0.8292; 0.0646 0.1592 0.5733; 0.1736 0.1499 0.3236; 0.0699 0.1566 0.0684"}}, "notes_on_the_results": {"doubts": ["In every method the tetragonal cell has distorted with the cell's own period, and only 62 to 68% of the Hf and Zr that could have eight bonds keep them. That can halve its permittivity.", "In r²SCAN+rVV10 the monoclinic cell would deform if it were wholly free, so its permittivity is only that of a held cell. The other methods weren't tested for that."]}, "run_times": ["one phase's search with PET-MAD, and its r²SCAN+rVV10 relaxations in our DFT code, 3 runs (93 atoms): 1,644 to 3,485 s each on 4 vCPUs (AMD EPYC).", "one phase's search with PET-MAD, and its r²SCAN+rVV10 relaxations in our DFT code, 3 runs (93 atoms): 2,282 to 8,758 s each on 8 vCPUs (AMD EPYC).", "r²SCAN+rVV10 relaxations and responses to fields and strains, for 3 phases, in our DFT code (93 atoms): 3,450 s on 16 vCPUs (AMD EPYC).", "the phases relaxed again in r²SCAN, in our DFT code, with steps from PET-MAD (93 atoms): 194 s on 8 vCPUs (AMD EPYC).", "r²SCAN relaxations and responses to fields and strains, for 3 phases, in our DFT code (93 atoms): 1,748 s on 16 vCPUs (AMD EPYC).", "the phases relaxed again in PBEsol, in our DFT code, with steps from PET-MAD (93 atoms): 171 s on 8 vCPUs (AMD EPYC).", "PBEsol relaxations and responses to fields and strains, for 3 phases, in our DFT code (93 atoms): 1,282 s on 16 vCPUs (AMD EPYC).", "the phases relaxed again in LDA, in our DFT code, with steps from PET-MAD (93 atoms): 171 s on 8 vCPUs (AMD EPYC).", "LDA relaxations and responses to fields and strains, for 3 phases, in our DFT code (93 atoms): 1,354 s on 16 vCPUs (AMD EPYC).", "HSE06 relaxations and responses to fields and strains, for 3 phases, in our DFT code (93 atoms): 409 s on one H200."]}